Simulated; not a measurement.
{"formula": "AgIn3Ga", "space_group": "Cmce", "property": "electric field gradients and quadrupole couplings", "method": {"name": "r²SCAN", "program": "dft", "known_error": "In our tests on 74 crystals, 83 quadrupole couplings of various elements lay typically 10% from the measured ones, and within 25% four times in five, though small ones can be far off."}, "notes": ["The gradients are for atoms at rest. Vzz is the tensor's principal value of largest size. A coupling is the size of eQVzz/h, for the isotope's tabulated quadrupole moment Q (Stone, IAEA, INDC(NDS)-0833, 2021). A site's number counts its element's sites in the structure's order.", "Spin–orbit coupling is left out, which can move the gradients at and beside In. In our tests it moved some heavy elements' by next to nothing, and Bi's in Bi₂Se₃ by over half.", "At Ag, In1 and In2, a coarser mesh of k-points may change the gradient by up to a quarter, or by 0.04 × 10²¹ V/m² where it is small."], "caution": "Some of these results are doubtful; see the notes after them.", "structure": {"cell": {"a": 17.094, "b": 9.443, "c": 5.713}, "sites": [["Ag", "8e", 0.25, 0.2517, 0.25], ["In", "8d", 0.1817, 0, 0], ["In", "16g", 0.1059, 0.1572, 0.5091], ["Ga", "8f", 0, 0.1165, 0.1131]], "relaxed_in": "r²SCAN", "starting_structure": "a calculated one from the Alexandria database"}, "values": {"sites": {"Ag": {"Vzz_1e21_V_per_m2": -4.08, "asymmetry": 0.23}, "In1": {"Vzz_1e21_V_per_m2": -6.79, "asymmetry": 0.95, "isotope": "115In", "quadrupole_coupling_size_MHz": 127, "highest_NQR_line_MHz": 19.5}, "In2": {"Vzz_1e21_V_per_m2": 7.98, "asymmetry": 0.16, "isotope": "115In", "quadrupole_coupling_size_MHz": 149, "highest_NQR_line_MHz": 24.8}, "Ga": {"Vzz_1e21_V_per_m2": 4.88, "asymmetry": 0.9, "Vzz_axis": "at 80° to its shortest bond (to Ga)", "isotope": "69Ga", "quadrupole_coupling_size_MHz": 20.2, "highest_NQR_line_MHz": 11.4}}}, "ground_state": {"method": "r²SCAN", "program": "dft", "energy_above_hull_meV_per_atom": 75, "magnetic_order": "none"}, "notes_on_the_results": {"notes": ["By Löwdin's projections, Ga's p orbital along the axis of Vzz holds 0.56 electrons, and the two across it 0.68 each on average. These counts move charge from anions to cations, so they compare only between sites with like neighbours, and to about 0.03 electron. In our tests an imbalance of under 0.2 electron followed the gradient poorly.", "Where the asymmetry is near 1, Vzz's sign and axis say little."]}, "run_times": {"this_property": ["r²SCAN single point with electric field gradients, 2 runs (20 atoms): 26 s (192 k-points) and 40 s (480 k-points) on 16 vCPUs (Intel Xeon).", "r²SCAN single point (20 atoms, 192 k-points): 15 s on 16 vCPUs (AMD EPYC).", "Together these used 22 vCPU-minutes."]}}